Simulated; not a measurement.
{"formula": "Gd2Zr2O7", "space_group": "P2_1/c", "property": "Bader charges", "method": {"name": "r²SCAN, with Bader's analysis of the density", "program": "our DFT code", "known_error": "In our tests on over 100 crystals, our DFT code's and VASP's mean charges of an element differed by 0.01 e in the median, and by about 0.3 e at most, in perchlorates, where our DFT code's match a calculation with all the electrons."}, "notes": ["Sites are numbered by element in the order of the structure's list, and are given only where an element's atoms differ by 0.05 e or more.", "A Bader charge is not an oxidation state: in a salt it's usually smaller, and in an alloy it also counts how the atoms share the space.", "Our own script averages the atoms' charges, and gives any maximum of the density on a bond between two like atoms of a non-metal or metalloid to those atoms.", "The remaining notes are on the crystal's structure and ground state.", "The gap in r²SCAN is typically 20 to 30% too narrow, by our tests.", "r²SCAN can choose the wrong magnetic order, or give one to a crystal that really has none."], "caution": "The crystal's structure or ground state is in some doubt; see the notes after the results.", "structure": {"cell": {"a": 7.233, "b": 6.779, "c": 12.784, "beta": 105.23}, "sites": [["Gd", "4e", 0.0299, 0.0926, 0.3591], ["Gd", "4e", 0.1796, 0.138, 0.1111], ["Zr", "4e", 0.307, 0.5888, 0.3884], ["Zr", "4e", 0.4414, 0.6084, 0.1066], ["O", "4e", 0.0654, 0.7366, 0.8286], ["O", "4e", 0.0872, 0.0854, 0.9212], ["O", "4e", 0.1812, 0.0518, 0.5425], ["O", "4e", 0.2976, 0.1406, 0.2951], ["O", "4e", 0.3107, 0.5959, 0.232], ["O", "4e", 0.4088, 0.5796, 0.5759], ["O", "4e", 0.453, 0.6592, 0.9394]], "relaxed_in": "r²SCAN", "starting_structure": "a calculated one from the Materials Project"}, "values": {"mean_charges_e": {"Gd": 2.16, "Zr": 2.64, "O": -1.37}, "charges_of_unlike_sites_e": {"O1": -1.36, "O2": -1.4, "O3": -1.38, "O4": -1.35, "O5": -1.34, "O6": -1.42, "O7": -1.35}, "mean_basin_volumes_Å3": {"Gd": 14.8, "Zr": 10.6, "O": 14.3}}, "ground_state": {"method": "r²SCAN", "program": "our DFT code", "energy_above_hull_meV_per_atom": 98, "magnetic_order": "ferrimagnetic", "kind_of_order_is_decided_in_this_method": false}, "notes_on_the_results": {"notes": ["The remaining notes are on the crystal's structure and ground state.", "The crystal's relaxation moved far from the starting structure.", "Another structure of this formula, one from the Materials Project in space group Fd-3m, lies 79 meV per atom below the crystal.", "The magnetic order is undecided, since the lowest states are too close to rank with confidence. Its opposed Gd moments are equal, as in an antiferromagnet, and it counts as ferrimagnetic only because no symmetry relates their sites."]}, "run_times": {"this_property": ["Our DFT code, r²SCAN single point with Bader charges (44 atoms, 72 k-points, spin-polarised): 2.8 min on 16 vCPUs (Intel Xeon)."]}}